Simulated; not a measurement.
{"material": "amorphous Si₅₅Al₄₅ oxynitride with 31% N", "nominal_atomic_percent": {"Al": 17.74, "N": 18.78, "O": 41.8, "Si": 21.68}, "how_its_cells_were_made": "The learned potential PET-MAD-S 1.6 cooled 6 melts of about 99 atoms (starting temperature 3900 to 4300 K) at 85 to 95 K/ps, with its pressure corrected to DFT's, to 45% of their starting temperature, and then to 300 K in a few ps. VASP, in r²SCAN+rVV10 without spin, then relaxed each glass's atoms and volume at 0 K. Springs kept the hot anions from pairing. So fast a quench leaves more disorder than a real glass has, and the composition may really crystallise or unmix.", "cell": "Number 5 of 6. One cell's values scatter about the glass's.", "atoms_in_the_cell": {"Al": 17, "N": 19, "O": 41, "Si": 22}, "structure": {"method": "A learned potential's quench, last relaxed in r²SCAN+rVV10 by our DFT code.", "cubic_cell_side_angstrom": 10.354, "positions_angstrom": {"Al": [[10.06, 8.56, 4.22], [3.19, 2.03, 2.93], [3.29, 4.74, 4.18], [10.0, 5.89, 0.17], [0.98, 6.27, 4.75], [4.24, 1.67, 5.76], [5.66, 2.28, 8.67], [4.88, 8.12, 1.55], [8.24, 10.32, 8.39], [2.17, 4.37, 1.34], [7.8, 8.18, 6.56], [8.85, 0.39, 5.5], [2.43, 3.91, 6.68], [8.27, 3.35, 5.54], [5.22, 1.09, 1.36], [2.14, 8.74, 6.16], [8.62, 5.48, 7.88]], "N": [[0.01, 0.14, 4.18], [4.86, 5.21, 3.27], [5.17, 6.1, 5.89], [4.65, 1.61, 10.03], [6.27, 7.02, 0.97], [2.75, 9.3, 4.48], [4.74, 0.95, 7.49], [6.03, 8.44, 7.05], [4.89, 6.32, 8.85], [5.22, 0.2, 5.09], [10.06, 6.21, 8.68], [4.02, 3.54, 5.68], [7.25, 6.51, 3.65], [3.6, 9.39, 9.44], [9.56, 2.28, 2.24], [7.05, 1.15, 1.87], [9.64, 1.04, 7.39], [5.08, 8.12, 3.48], [8.19, 8.86, 2.14]], "O": [[9.76, 6.74, 4.02], [3.48, 4.89, 0.37], [7.42, 5.72, 9.06], [7.92, 9.91, 10.02], [9.26, 4.39, 0.56], [2.8, 4.58, 8.18], [1.56, 0.13, 6.27], [2.37, 6.84, 9.4], [1.94, 5.06, 5.47], [1.23, 8.59, 7.99], [2.13, 1.14, 8.6], [8.93, 8.64, 7.92], [2.79, 1.63, 4.69], [1.71, 1.02, 2.71], [5.62, 3.81, 7.82], [3.4, 7.85, 7.17], [1.19, 2.71, 6.73], [6.71, 3.98, 5.5], [9.24, 4.53, 4.77], [8.62, 8.97, 5.2], [0.81, 7.83, 5.53], [10.13, 10.26, 1.32], [8.21, 1.85, 4.56], [2.49, 3.71, 2.96], [1.25, 3.1, 0.69], [9.7, 2.26, 9.65], [4.73, 2.72, 2.22], [8.24, 6.42, 6.29], [9.04, 6.86, 1.3], [7.41, 1.8, 8.61], [4.15, 0.4, 2.7], [0.01, 8.32, 10.19], [6.0, 4.48, 0.61], [2.22, 6.38, 3.49], [8.77, 3.71, 7.34], [3.16, 7.83, 1.44], [7.39, 0.11, 6.75], [7.12, 3.63, 2.81], [0.62, 8.22, 2.45], [1.17, 5.92, 1.24], [5.7, 9.63, 1.05]], "Si": [[0.1, 0.87, 2.55], [2.71, 8.26, 8.76], [9.73, 8.64, 1.31], [7.58, 7.21, 2.04], [4.97, 7.14, 7.28], [4.36, 9.6, 3.94], [1.77, 0.34, 4.47], [7.31, 9.99, 1.17], [7.92, 2.22, 2.79], [8.9, 2.36, 8.29], [5.65, 4.12, 2.2], [8.48, 5.95, 4.64], [6.16, 5.87, 10.05], [10.23, 7.86, 8.63], [1.89, 7.17, 2.1], [10.02, 3.01, 0.72], [5.38, 4.37, 6.31], [3.7, 0.63, 9.01], [1.07, 1.26, 7.39], [3.39, 5.56, 9.28], [5.74, 10.1, 6.63], [5.53, 6.56, 4.09]]}}, "density": {"method": "The volume that VASP's r²SCAN+rVV10 gave after the learned potential's quench.", "known_error": "It was 4% from the measured density (root mean square) in 45 oxide glasses and dense films.", "g_per_cm3": 2.99}, "thermal_conductivity": {"method": "Calculated by the harmonic theory of Allen and Feldman, in r²SCAN+rVV10 without spin, by our plane-wave PAW DFT code. That relaxed the cell's atoms again at its volume, to 0.003 eV/Å, and found its force constants by perturbation theory, at 500 eV and Γ. They were interpolated to 4×4×4 wavevectors, with the long-ranged forces of the Born charges. A mode's diffusivity sums its couplings to the others by the heat flux, and we gave that sum's delta function a Gaussian's standard deviation of 1.7 meV, which is four spacings of the lower half of the modes. The modes have Bose–Einstein statistics, and the structure is frozen at every temperature. Anharmonicity, the long free paths of sound waves, any electrons' heat and a film's interfaces are left out.", "known_error": "It usually reads low, and it failed its check on films. For about 55 bulk oxide glasses at room temperature, it gave a median 0.8 of the measured value, and 0.65 to 1.1 for eight in ten. About a quarter of those were measured as diffusivities, which we multiplied by our own heat capacities. For 19 oxide and nitride films the median was 0.8 too, but that range was 0.5 to 1.6, and it predicted the changes between one laboratory's films no better than assuming none. In–Zn and In–Ga–Zn oxides read 0.45 to 0.75, and no oxide of Hf or Zr could be checked. Other temperatures are nearly unchecked, and the cold values can be much lower still, as Si₃N₄'s was at 100 K.", "cautions": ["Some of these results are doubtful; see the notes after them."], "at_300_k_w_per_m_k": 1.25, "along_x_y_and_z_at_300_k_w_per_m_k": [1.26, 1.29, 1.2], "by_temperature_w_per_m_k": {"100 K": 0.485, "150 K": 0.762, "200 K": 0.974, "250 K": 1.13, "300 K": 1.25, "400 K": 1.41, "500 K": 1.51, "600 K": 1.57}, "notes_on_the_results": {"cautions": ["In this cell, halving or doubling the Gaussian changes the value at 100 K by 13%."]}}, "dielectric_response": {"method": "Perturbation theory in r²SCAN+rVV10 by our DFT code, on a shifted 2×2×2 mesh, with the ions' part from the harmonic modes at Γ. One soft mode can dominate that part in a cell.", "known_error": "These weren't themselves checked against measurements. In 356 oxide cells both constants were a median 2% above those of a method in VASP, whose static constant erred by about 25% against measured oxides. That one was 1.6 to 1.8 times too high for five of nine films with much La or Zr, and only 0.4 to 0.6 of the four highest measured constants, those of Nb₂O₅, SrTa₂O₆, LaLuO₃ and a bismuth borate.", "electronic_dielectric_constant": 3.12, "static_dielectric_constant": 7.55, "mean_born_charges_e": {"Al": 2.83, "N": -2.19, "O": -1.89, "Si": 3.22}}, "run_times": ["r²SCAN+rVV10 relaxation, perturbation theory with a field and Allen–Feldman sums in our DFT code (99 atoms): 379 s on 16 vCPUs (AMD EPYC)."]}